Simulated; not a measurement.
{"formula": "BaTiO3", "space_group": "P4mm", "property": "point defect", "of": {"defect": "interstitial Ba"}, "method": {"name": "r²SCAN supercell at one k-point, searched from several starting structures in PBEsol, relaxed in VASP, given its energies by single points in our DFT code, corrected for its size, and set against HSE06's band edges, with VASP's changes of energy in a larger supercell of 130 atoms", "program": "VASP 6.6.1 for the supercells' structures, with our DFT code for their energies, our DFT code for the band edges and the permittivity, and pydefect 0.10.1 for the correction", "known_error": "This sort of defect wasn't checked systematically, but donors' levels deeper than 0.1 eV were 0.4 eV from measured ones on average, and anion vacancies' 0.6 eV; formation energies were 0.5 eV off for Schottky and Frenkel pairs, nearly all in halides, and a like calculation of neutral oxygen vacancies was 0.8 eV off; those tests had no larger supercell. All those tests but the oxygen vacancies' had VASP's energies for the supercells, and not our DFT code's. The cells weren't relaxed again in our DFT code, which would usually change the energies only slightly."}, "notes": ["Charges from +2 to 0 were calculated, in a supercell of 60 atoms whose images lie 9.8 Å apart. There, at one mean-value k-point, away from Γ, VASP relaxed ten defect structures with PBEsol, and then, with r²SCAN, the best at each charge that the defect held. A relaxation stops, often at its first step in the second functional, once it is predicted to gain under 4 meV more in the first or 8 meV in the second, and that gain is counted. One that runs out of steps may have up to 50 meV left. The size correction (after Kumagai and Oba) uses a static permittivity taken as 21 to over 200 by axis. In our DFT code's perturbation theory with r²SCAN a polar vibration is imaginary, at 129i cm⁻¹, so the crystal has no static permittivity of its own, and that vibration is taken as real and very soft.", "O₂ is taken as no richer than at 1000 K and 1 bar, and all else is at 0 K.", "Only its likeliest places were calculated, so a lower one may have been missed. Only the nearest neighbours are listed, so longer bonds may be left out. In such a compound of Ti, HSE06's gap may be too wide as well as too narrow, and the levels' depths err with it. The edges' error also passes into the formation energies of charged states, and of those with a shallow or localised carrier.", "The remaining notes are on the crystal's structure and ground state.", "The gap in r²SCAN is typically 20 to 30% too narrow, by our tests."], "caution": "Some of these results are doubtful; see the notes after them.", "structure": {"cell": {"a": 3.972, "c": 4.113}, "sites": [["Ba", "1a", 0, 0, 0], ["Ti", "1b", 0.5, 0.5, 0.4819], ["O", "1b", 0.5, 0.5, 0.0391], ["O", "2c", 0.5, 0, 0.5222]], "relaxed_in": "r²SCAN", "starting_structure": "a measured one from the Crystallography Open Database"}, "values": {"host_band_gap_eV": 3.31, "stable_charges": null, "transition_levels": [{"charges": "+2/+1", "above_valence_band_eV": 3.31, "below_conduction_band_eV": 0.0, "kind": "shallow donor"}, {"charges": "+1/0", "above_valence_band_eV": 3.31, "below_conduction_band_eV": 0.0, "kind": "shallow donor"}], "formation_energy_with_fermi_level_at_valence_band_top_eV": {"+2": 2.15, "+1": 5.46, "0": 8.77}, "formation_energy_with_fermi_level_in_mid_gap_eV": 5.46, "growth_for_these_energies": {"favours_the_defect": "most", "chemical_potentials_from_elements_at_0_K_eV": {"Ba": -0.58}, "in_equilibrium_with": ["solid Ti₂O from the Materials Project", "solid Ba₂TiO₄ from the Materials Project"]}, "opposite_growth": {"chemical_potentials_from_elements_at_0_K_eV": {"Ba": -5.8}, "in_equilibrium_with": ["O₂ gas at 1000 K and 1 bar", "solid Ba₄Ti₁₃O₃₀ from the Materials Project"], "adds_to_formation_energy_eV": 5.23}}, "ground_state": {"method": "r²SCAN", "program": "our DFT code", "energy_above_hull_meV_per_atom": 0, "magnetic_order": "none"}, "notes_on_the_results": {"notes": ["By its imaginary polar vibration the perfect crystal would distort at 0 K, and these numbers are for the undistorted form.", "Aligned by the mean electrostatic potential, HSE06's valence-band top lies 0.71 eV below r²SCAN's, and its conduction-band bottom 0.42 eV above r²SCAN's, whose gap is 2.18 eV with the supercell's settings. Unless it is said below, a deep level stays put while those edges move, so its depth changes by that edge's shift.", "The formation energies and levels are from single points in our DFT code with r²SCAN, at the same k-point, on the structures that VASP relaxed: the perfect cell's and the defect's at a charge of +2. The elements' energies are our DFT code's too, as the chemical potentials are. The structures, the spins, the orbitals that decide which states count, the band masses and the changes in the larger supercell are VASP's. So are r²SCAN's own gap and band edges above.", "With r²SCAN, VASP also relaxed the states that are stable or nearly so in a larger supercell, of 130 atoms whose images lie 12.6 Å apart, and corrected them likewise. That changed their energies by −0.18 eV at +2. The results include those changes, while the structures and any other state's energy are the first cell's. Counting from the valence-band top, the first cell alone gave (+2/+1) shallow, under 0.01 eV from the conduction-band bottom by a hydrogen-like model; (+1/0) shallow, under 0.01 eV from the conduction-band bottom by a hydrogen-like model. A still larger cell might move the formation energy by up to as much again, either way.", "The level (+2/+1) is shallow: no deeper state of its electron was found by a search that began in PBEsol, and a hydrogen-like model with a calculated band mass of 0.67 free-electron masses binds it by under 0.01 eV. The level (+1/0) is shallow: no deeper state of its electron was found by a search that began in PBEsol, and a hydrogen-like model with a calculated band mass of 0.67 free-electron masses binds it by under 0.01 eV.", "At a charge of +2, it has 5 O at 2.35 to 2.83 Å and 1 Ba at 2.64 Å, and one Ba atom has moved 1.2 Å away from it.", "From its element at 0 K, whatever else that would form, it costs 0.58 eV less.", "No run was made at a negative charge, since the search stops where PBEsol shows no level of the defect's own for more electrons, so such a state isn't ruled out.", "A separate search, for the crystal's doping limits, found this defect lower in the first supercell, with a formation energy at the valence-band top of 1.74 eV at a charge of +3 (for a charged state, that is VASP's energy plus the two codes' difference in this study). So which charges are stable isn't settled, nor is any level or energy that this undercuts.", "These numbers aren't settled, and are only for information. The charges that came out stable are +2, +1 and 0.", "Another form of this crystal is 2 meV per atom lower, so this one may be unstable to a distortion that this supercell can't hold."]}, "run_times": {"this_property": ["Our DFT code, r²SCAN single point, 3 runs: from 5 s (5 atoms, 128 k-points) to 15 s (60 atoms, 1 k-point) on 4 vCPUs, summing to 33 s.", "Our DFT code, HSE06 single point (5 atoms, 128 k-points): 11 s on 16 vCPUs (AMD EPYC).", "Our DFT code, r²SCAN single point with band energies (5 atoms, 250 k-points, bands at 4 k-points): 5 s on 4 vCPUs (AMD EPYC).", "Our DFT code, r²SCAN DFPT Γ-point phonons, permittivity and Born charges with their ground state (5 atoms, 250 k-points, further k-points of its own for the field's response): 31 s on 4 vCPUs (Intel Xeon).", "pydefect, finite-size charge corrections, 12 runs: 2 to 5 s each on 4 vCPUs (AMD EPYC), summing to 37 s.", "Its runs, timed or not, include those on the perfect crystal, and any on an element, but not those behind its hull of competing phases."]}}